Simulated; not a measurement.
{"formula": "EuRe2O8", "space_group": "P-3m1", "property": "magnetic ordering temperature, exchange couplings and magnons", "method": {"name": "r²SCAN+U (U = 5.4 eV on Eu) linear response, with a classical Monte Carlo", "program": "The DFT code and UppASD 6.0.2", "known_error": "It gave 0.5 to 2.9 times the measured one, and came within a quarter for none."}, "notes": ["These values belong to the calculated collinear order, which may well not be the real one, and another order would have others.", "The spins are turned slightly, with all the electrons free to relax, and the energy is mapped on E = −Σ J e·e over pairs of unit vectors, so a positive J favours parallel spins.", "The magnons are from linear spin-wave theory without anisotropy.", "The Curie–Weiss temperature is much rougher than an ordering temperature, and can have the wrong sign where couplings compete.", "A coupling's neighbours are the number of such pairs that an atom of its first site has, on average.", "With the same couplings, quantum spins S would have mean-field and Curie–Weiss temperatures (S + 1)/S times as large as these classical ones.", "The model leaves out the spins' dipolar energy, which matters where they order at a few kelvin.", "With a U the couplings and magnons may still be too strong. Classical spins order too low, which can hide that in the temperature.", "The values leave out spin–orbit coupling.", "The remaining notes are on the crystal's structure and ground state.", "r²SCAN can make the volume of a compound of divalent Eu 5% too small.", "r²SCAN puts europium's filled 4f states too high, so the real gap may be much wider than r²SCAN's.", "r²SCAN+rVV10 can choose the wrong magnetic order, or give one to a crystal that really has none."], "caution": "The crystal's structure or ground state is in some doubt; see the notes after the results.", "values": {"curie_temperature_K": 0.5, "mean_field_temperature_K": 0.65, "curie_weiss_temperature_K": 0.65, "model_keeps_the_order": true, "magnon_bandwidth_meV": 0.074, "spin_wave_stiffness_meV_Å2": 0.31, "exchange_stiffness_pJ_per_m": 0.0, "mean_spins_with_what_they_induce_μB": {"Eu": 7.0}, "chief_couplings": [{"pair": "Eu–Eu", "distance_Å": 4.83, "neighbours": 2, "J_meV": 0.04}, {"pair": "Eu–Eu", "distance_Å": 6.47, "neighbours": 6, "J_meV": 0.01}]}, "structure": {"cell": {"a": 6.465, "c": 4.835}, "sites": [["Eu", "1a", 0, 0, 0], ["Re", "2d", "1/3", "2/3", 0.3632], ["O", "2d", "1/3", "2/3", 0.7175], ["O", "6i", 0.1852, 0.8148, 0.2552]], "relaxed_in": "r²SCAN+rVV10", "starting_structure": "a calculated one from the Alexandria database"}, "ground_state": {"method": "r²SCAN+rVV10", "program": "dft", "energy_above_hull_meV_per_atom": 2, "magnetic_order": "ferromagnetic", "kind_of_order_is_decided_in_this_method": false}, "notes_on_the_results": {"notes": ["Europium's couplings are weak, so they can be sensitive to the PAW data, to the U, and to the orbitals on which that acts, which here are orthogonalised pseudo-atomic ones.", "In this calculation it is an insulator.", "All of one atom's couplings add up to: Eu +0.17 meV. The model fades them out between 7 and 14 Å, and each sum is of the faded ones, though the chief couplings are given whole.", "In the model this order is stable against every small turn, so no spiral, canting or other order lies lower.", "The response is on a k-mesh of 150 points, with a smearing of 0.05 eV.", "The remaining notes are on the crystal's structure and ground state.", "The crystal's relaxation moved far from the starting structure.", "The magnetic order is undecided, since the lowest states are too close to rank with confidence."]}, "run_times": {"this_property": ["r²SCAN+U single point (11 atoms, 150 k-points, spin-polarised, light settings): 19 s on 4 vCPUs (Intel Xeon).", "r²SCAN+U single point with exchange couplings (11 atoms, 150 k-points, spin-polarised): 4.0 min on 4 vCPUs (Intel Xeon).", "UppASD, classical Heisenberg Monte Carlo temperature scan with the model's ground state and spin waves (1 spin and 35 couplings per cell, supercells of some thousands of spins): 66 s on 2 vCPUs (Intel Xeon).", "Together these used 20 vCPU-minutes."]}}